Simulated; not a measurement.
{"formula": "V6IrPd", "space_group": "Pm-3", "property": "Mössbauer parameters", "of": {"nucleus": "193Ir"}, "method": {"name": "r²SCAN", "program": "dft", "known_error": "In our tests its isomer shifts missed 7 measured ones by 0.12 mm/s on average, of a range of 2.5, but none was in an alloy."}, "notes": ["The parameters are for atoms at rest. They are calculated with harder PAW data than usual. Velocities are for the γ ray of 73 keV.", "The isomer shift is against Ir metal, from the density at the nucleus by a straight line that is fitted to the measured shifts of 7 sites. So few sites make the known error itself unsure, and five of them are complex ions, which we calculated in salts of our own choice.", "The values leave out spin–orbit coupling."], "structure": {"cell": {"a": 4.766}, "sites": [["V", "6f", 0.2478, 0, 0.5], ["Ir", "1a", 0, 0, 0], ["Pd", "1b", 0.5, 0.5, 0.5]], "relaxed_in": "r²SCAN", "starting_structure": "a calculated one from the Open Quantum Materials Database"}, "values": {"sites": {"Ir": {"isomer_shift_mm_per_s": 2.42, "quadrupole_splitting_mm_per_s": 0}}}, "ground_state": {"method": "r²SCAN", "program": "dft", "energy_above_hull_meV_per_atom": 14, "magnetic_order": "none"}, "notes_on_the_results": {"notes": ["By Löwdin's projections, Ir's d orbitals hold 7.88 electrons. These counts move charge from anions to cations, so they compare only between sites with like neighbours, and to about 0.03 electron."]}, "run_times": {"this_property": ["r²SCAN single point with electric field gradients (8 atoms, 3,456 k-points, 800 eV cutoff): 24 s on 16 vCPUs (AMD EPYC).", "r²SCAN single point with electric field gradients (8 atoms, 2,000 k-points, 800 eV cutoff): 57 s on 4 vCPUs (AMD EPYC).", "r²SCAN single point (8 atoms, 864 k-points): 19 s on 4 vCPUs (AMD EPYC).", "Together these used 11 vCPU-minutes."]}}